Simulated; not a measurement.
{"formula": "Sr3Ni4Ge4", "space_group": "Immm", "property": "plasma frequency and Fermi velocity", "method": {"name": "r²SCAN", "program": "The DFT code and BoltzTraP2 26.3.1", "known_error": "In our tests on 28 metals, its plasma frequencies missed the measured ones by 13% in the median and were mostly too high, most of all in the magnets Fe and FeSn, at 1.7 and 2.6 times the measured."}, "notes": ["BoltzTraP2 interpolated the bands from 433 irreducible k-points. The sums over the Fermi surface are at 300 K, without spin–orbit coupling. The plasma frequency is Drude's, unscreened. All electrons are taken to have one mean free path λ, which isn't calculated. Correlations that make electrons heavier are left out."], "values": {"plasma_frequency_eV": 3.37, "rms_fermi_velocity_1e5_m_per_s": 3.95, "resistivity_times_mean_free_path_1e-16_ohm_m2": 18.4, "lowest_plasma_frequency_eV": 1.92, "highest_plasma_frequency_eV": 4.32, "resistivity_times_mean_free_path_along_best_axis_1e-16_ohm_m2": 11.8, "resistivity_times_mean_free_path_along_worst_axis_1e-16_ohm_m2": 57.8}, "structure": {"cell": {"a": 4.161, "b": 4.38, "c": 23.873}, "sites": [["Sr", "2a", 0, 0, 0], ["Sr", "4j", 0.5, 0, 0.149], ["Ni", "4i", 0, 0, 0.2481], ["Ni", "4j", 0.5, 0, 0.3981], ["Ge", "4i", 0, 0, 0.4473], ["Ge", "4j", 0.5, 0, 0.2968]], "relaxed_in": "r²SCAN", "starting_structure": "a calculated one from the Open Quantum Materials Database"}, "ground_state": {"method": "r²SCAN", "program": "dft", "energy_above_hull_meV_per_atom": 58, "magnetic_order": "none"}, "notes_on_the_results": {"notes": ["The plasma frequency is 4.32 eV along a, 3.41 along b and 1.92 along c, with a root mean square of 3.37. On their own k-mesh, these sums have 0.55 states per eV and atom at the Fermi level.", "The resistivity times λ is 11.8 × 10⁻¹⁶ Ω m² along a, 16.2 along b and 57.8 along c, with a harmonic mean of 18.4."]}, "run_times": {"this_property": ["r²SCAN single point with band energies, 5 runs (11 atoms, 200 k-points): from 11 s (bands at 82 k-points) to 26 s (bands at 320 k-points) on 16 vCPUs (AMD EPYC), summing to 88 s.", "BoltzTraP2, band interpolation and Boltzmann transport, 3 runs (11 atoms, 9 bands): from 4 s (82 irreducible k-points) to 4 s (433 irreducible k-points) on 4 vCPUs (AMD EPYC), summing to 12 s.", "Together these used 24 vCPU-minutes."]}}